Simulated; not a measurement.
{"formula": "Eu4OCl6", "space_group": "P6_3mc", "property": "band gap and magnetic moments under pressure", "method": {"name": "r²SCAN+rVV10, from cells of slightly less and more volume with the shape and atoms relaxed, at 0 K", "program": "dft", "known_error": "In our tests of r²SCAN on nine mostly stiff crystals without moments, the gap's dE/d ln V was on average 1.0 eV from the measured one and its dE/dP 7 meV per GPa, though a soft crystal's error per GPa can be many times that, and those tests say nothing of a magnet's slopes."}, "notes": ["The remaining notes are on the crystal's structure and ground state.", "r²SCAN can make the volume of a compound of divalent Eu 5% too small.", "r²SCAN puts europium's filled 4f states too high, so the real gap may be much wider than r²SCAN's.", "r²SCAN+rVV10 can choose the wrong magnetic order, or give one to a crystal that really has none."], "values": {"gap_slope_with_pressure_meV_per_GPa": 59.0, "gap_slope_with_log_volume_eV": -2.56, "least_direct_gap_slope_with_log_volume_eV": -2.62, "log_moment_slope_with_log_volume": 0.01, "hydrostatic_bulk_modulus_GPa": 43.4}, "structure": {"cell": {"a": 9.348, "c": 7.056}, "sites": [["Eu", "2b", "1/3", "2/3", 0], ["Eu", "6c", 0.1962, 0.8038, 0.434], ["O", "2b", "1/3", "2/3", 0.329], ["Cl", "6c", 0.1408, 0.8592, 0.0399], ["Cl", "6c", 0.4678, 0.5322, 0.7205]], "relaxed_in": "r²SCAN+rVV10", "starting_structure": "a measured one from the Crystallography Open Database"}, "ground_state": {"method": "r²SCAN+rVV10", "program": "dft", "energy_above_hull_meV_per_atom": 0, "band_gap_eV": 1.3, "magnetic_order": "ferromagnetic"}, "notes_on_the_results": {"notes": ["With 2% less and more volume (steps of 0.02 in ln V), and the shape and atoms relaxed, in the same magnetic order, the pressure changes by +0.91 and −0.83 GPa, which is a bulk modulus of 43.4 GPa. Each 1% of volume changes a by 0.28% and c by 0.44%.", "The r²SCAN+rVV10 gap changes by +52 meV when squeezed and by −51 meV when stretched, so dE/d ln V is −2.56 eV and dE/dP is 59.0 meV per GPa.", "The least direct gap changes by +53 meV when squeezed and by −52 meV when stretched, so its dE/d ln V is −2.62 eV and its dE/dP is 60.5 meV per GPa.", "The integral of the spin density's size, which is 2.59 μB per atom, changes by −0.02% when squeezed and by +0.02% when stretched, so d ln m/d ln V is 0.01. The net moment doesn't change."]}, "run_times": {"this_property": ["r²SCAN+rVV10 relaxation in a fixed cell, 7 runs (22 atoms, 96 k-points, spin-polarised): from 38 s (1 step) to 82 s (3 steps) on 16 vCPUs (AMD EPYC), summing to 6.5 min.", "r²SCAN+rVV10 single point with band energies, 3 runs (22 atoms, 96 k-points, spin-polarised): from 47 s to 52 s (both of those: bands at 21 k-points) on 16 vCPUs (AMD EPYC), summing to 2.5 min.", "Together these used 2.4 vCPU-hours."]}}